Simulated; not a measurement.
{"formula": "NiCl2F2", "space_group": "P4/mbm", "property": "relaxed structure and formation energy", "method": {"name": "r²SCAN+U+rVV10 (U = 2.4 eV on Ni)", "program": "dft", "known_error": "On oxides and halides with a U in our tests, it missed measured formation enthalpies by 0.03 eV per atom and volumes by 2% on average; but in 131 F-rich crystals, r²SCAN+rVV10, mostly without a U, made every volume smaller than the measured one, by 6% on average. Its competing phases and elements may have used any of our builds. Put on one zero, their energies agreed within 0.13 meV per atom in nine of ten, but about one magnetic run in fifty ended in another state."}, "notes": ["A learned potential took the relaxation's first steps, and DFT finished it. No distortion of lower symmetry was looked for, except any that an order of spins or orbitals brings, so the crystal may be unstable against one.", "The hull is built from a list of measured and predicted phases of these elements, in the same method. Most of those were relaxed by a learned potential and then loosely by DFT, which in a few left the potential's cell as it was.", "The energies of the metals with a U, and of O₂, F₂ and Cl₂, each have a shift that is fitted to measured formation enthalpies.", "In our tests on fluorides of Cr and Co, the method favoured the metal's higher valence by about 0.2 eV per metal atom, which bears on the energy above the hull.", "The formation energy is relative to Ni's fitted energy, Cl₂'s fitted energy and F₂'s fitted energy.", "In our tests on five chlorides and bromides, the gap in r²SCAN with a U was up to 1.5 eV too narrow. We have tested no fluoride, whose gap may be several eV too narrow.", "r²SCAN+U+rVV10 can choose the wrong magnetic order, or give one to a crystal that really has none."], "caution": "Some of these results are doubtful; see the notes after them.", "values": {"formation_energy_eV_per_atom": -1.085, "energy_above_hull_meV_per_atom": 292, "band_gap_eV": 1.81, "gap_is_direct": false, "least_direct_gap_eV": 2.46, "density_g_per_cm3": 3.31, "volume_Å3_per_atom": 16.84, "magnetic_order": "antiferromagnetic", "kind_of_order_is_decided_in_this_method": true, "net_moment_μB_per_formula_unit": 0.0, "dimensions_of_bonding": 2, "is_polar": false, "nearest_neighbours_Å": {"Ni–F": 1.94, "Cl–Cl": 1.99}, "neighbours": {"Ni": "4 F at 1.94 Å [NiF₄ square]", "Cl": "1 Cl at 1.99 Å", "F": "2 Ni at 1.94 Å (159° apart)"}, "shortest_distances_of_other_pairs_Å": {"Ni–Ni": 3.83}, "lowest_mixture_of_other_formulas": [{"formula": "NiF2", "space_group": "P4_2/mnm", "share_of_atoms": 0.6, "formation_energy_eV_per_atom": -2.294, "structure_is_from": "the Materials Project"}, {"formula": "Cl2", "share_of_atoms": 0.4}], "energy_above_that_mixture_meV_per_atom": 292}, "structure": {"cell": {"a": 5.411, "c": 5.752}, "sites": [["Ni", "2a", 0, 0, 0], ["Cl", "4h", 0.1301, 0.6301, 0.5], ["F", "4g", 0.2957, 0.7957, 0]], "relaxed_in": "r²SCAN+U+rVV10 (U = 2.4 eV on Ni)", "before_relaxation": {"source": "a calculated one from the Alexandria database", "space_group": "P4/mbm", "cell": {"a": 5.468, "c": 6.635}, "sites": [["Ni", "2a", 0, 0, 0], ["Cl", "4h", 0.1295, 0.6295, 0.5], ["F", "4g", 0.2641, 0.7641, 0]]}}, "notes_on_the_results": {"notes": ["Through its 4 F, Ni shares corners with 4 Ni (Ni–F–Ni 159°). That count leaves out Cl.", "The strongest bonds, judged by their lengths, form layers and separate Cl₂ groups, and the shortest contact between those is Cl–Cl at 3.00 Å. That joins two of one kind of part, and not parts of different kinds.", "Another structure of this formula, one from Alexandria in space group C2/m, lies 140 meV per atom below the crystal. That structure has a formation energy of −1.225 eV per atom and 16.1 Å³ per atom, and is listed with 5 atoms in its primitive cell. On its own mesh of k-points, that structure's gap is 1.2 eV in r²SCAN+U+rVV10 (a full calculation may find another magnetic order, and a gap that differs by about 1 eV).", "Occupations of the d shells' natural orbitals, out of 1 for each spin, with U = 2.4 eV on Ni: Ni, majority 1.00 × 3, 0.99 × 2 and minority 1.00 × 3, 0.14, 0.03.", "The electrons with a U may settle in several states, and this is the lowest that a search found in this cell.", "The band gap is indirect, from Γ to X. The least direct gap lies at a point near k = (0.18, 0.17, 0.02). Here k is in the reciprocal axes of the conventional cell."]}, "run_times": {"relaxation_and_ground_state": ["The learned potential PET-OMat, first guess at the structure, which DFT may not use (10 atoms): 9 s on 4 vCPUs (AMD EPYC).", "r²SCAN+U+rVV10 single point (10 atoms, 54 k-points, spin-polarised): 43 s on 4 vCPUs (Intel Xeon).", "r²SCAN+U+rVV10 search for the lowest filling of the orbitals, 2 runs (10 atoms, 3×3×3 k-mesh, spin-polarised, light settings): 15 to 95 s each on 4 vCPUs (Intel Xeon).", "r²SCAN+U+rVV10 single point, 18 runs: from 6 s (10 atoms, 36 k-points, spin-polarised, light settings) to 24 s (20 atoms, 16 k-points, spin-polarised, light settings) on 4 vCPUs (Intel Xeon), summing to 4.1 min.", "r²SCAN+U+rVV10 single point, 3 runs (20 atoms, spin-polarised, light settings): from 10 s (64 k-points) to 14 s (4×4×4 k-mesh) on 16 vCPUs (Intel Xeon), summing to 38 s.", "r²SCAN+U+rVV10 relaxation, 3 runs (10 atoms, spin-polarised): from 11 s (250 k-points, 2 steps) to 15 s (250 k-points, 7 steps) on 16 vCPUs (Intel Xeon), summing to 41 s.", "r²SCAN+U+rVV10 relaxation (10 atoms, 54 k-points, spin-polarised, 2 steps): 15 s on 4 vCPUs (Intel Xeon).", "r²SCAN+U+rVV10 single point with band energies, 3 runs (10 atoms, 250 k-points, spin-polarised): from 9 s (bands at 38 k-points) to 12 s (bands at 69 k-points) on 16 vCPUs (Intel Xeon), summing to 31 s.", "Together these used 57 vCPU-minutes."]}}